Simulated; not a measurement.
{"formula": "Ag3CrBr2F6", "space_group": "P-1", "property": "relaxed structure and formation energy", "method": {"name": "r²SCAN+U (U = 1 eV on Cr)", "program": "dft", "known_error": "On oxides and halides with a U in our tests, it missed measured formation enthalpies by 0.03 eV per atom and volumes by 1% on average. Its competing phases and elements may have used any of our builds. Put on one zero, their energies agreed within 0.13 meV per atom in nine of ten, but about one magnetic run in fifty ended in another state."}, "notes": ["A learned potential took the relaxation's first steps, and DFT finished it. No distortion of lower symmetry was looked for, except any that an order of spins or orbitals brings, so the crystal may be unstable against one.", "The hull is built from a list of measured and predicted phases of these elements, in the same method. Most of those were relaxed by a learned potential and then loosely by DFT, which in a few left the potential's cell as it was.", "The energies of the metals with a U, and of O₂, F₂ and Cl₂, each have a shift that is fitted to measured formation enthalpies.", "In our tests on fluorides of Cr and Co, the method favoured the metal's higher valence by about 0.2 eV per metal atom, which bears on the energy above the hull.", "The states at the Fermi level are averaged over about 0.1 eV.", "A label such as Ag1 counts that element's sites, in the structure's order.", "The formation energy is relative to fcc Ag, Cr's fitted energy, solid Br₂ and F₂'s fitted energy.", "r²SCAN+U can choose the wrong magnetic order, or give one to a crystal that really has none.", "With a U, an order of the d orbitals can distort a crystal far more than it really does."], "caution": "Some of these results are doubtful; see the notes after them.", "structure": {"cell": {"a": 4.955, "b": 6.268, "c": 7.142, "alpha": 64.63, "beta": 86.85, "gamma": 87.81}, "sites": [["Ag", "1a", 0, 0, 0], ["Ag", "1c", 0, 0.5, 0], ["Ag", "1f", 0.5, 0, 0.5], ["Cr", "1g", 0, 0.5, 0.5], ["Br", "2i", 0.3765, 0.1877, 0.1169], ["F", "2i", 0.2009, 0.2135, 0.6194], ["F", "2i", 0.2007, 0.6369, 0.6261], ["F", "2i", 0.2184, 0.6116, 0.2678]], "relaxed_in": "r²SCAN+U (U = 1 eV on Cr)", "before_relaxation": {"source": "a calculated one from the Alexandria database", "space_group": "C2/m", "cell": {"a": 12.498, "b": 6.432, "c": 5.27, "beta": 92.1}, "sites": [["Ag", "2a", 0, 0, 0], ["Ag", "4f", 0.25, 0.25, 0.5], ["Cr", "2d", 0, 0.5, 0.5], ["Br", "4i", 0.1961, 0, 0.8559], ["F", "4i", 0.3706, 0, 0.2947], ["F", "8j", 0.0672, 0.2813, 0.3045]]}}, "values": {"formation_energy_eV_per_atom": -1.616, "energy_above_hull_meV_per_atom": 24, "band_gap_eV": 0.0, "states_at_fermi_level_per_eV_per_atom": 0.28, "unenhanced_sommerfeld_coefficient_mJ_per_K2_per_mol_of_atoms": 0.66, "density_g_per_cm3": 5.39, "volume_Å3_per_atom": 16.68, "magnetic_order": "antiferromagnetic", "kind_of_order_is_decided_in_this_method": true, "net_moment_μB_per_formula_unit": 0.0, "dimensions_of_bonding": 3, "is_polar": false, "nearest_neighbours_Å": {"Cr–F": 1.81, "Ag–F": 2.32, "Ag–Br": 2.55}, "neighbours": {"Ag1 and Ag2": "2 Br at 2.55 to 2.60 Å, 4 F at 2.58 to 2.62 Å and 2 Ag at 3.13 Å [more Br from 3.45 Å]", "Ag3": "4 F (2 at 2.32 and 2 at 2.56 Å) and 2 Br at 2.57 Å [AgF₄Br₂ octahedron, uneven bonds, angles 81 to 99°]", "Cr": "6 F (2 at 1.81, 2 at 1.83 and 2 at 1.89 Å) [CrF₆ octahedron]", "Br": "3 Ag (1 at 2.55, 1 at 2.57 and 1 at 2.60 Å)", "F1": "1 Cr at 1.89 Å and 2 Ag at 2.32 and 2.62 Å", "F2 and F3": "1 Cr at 1.81 to 1.83 Å and 2 Ag at 2.56 to 2.61 Å"}, "shortest_distances_of_other_pairs_Å": {"Ag–Cr": 3.57}, "lowest_mixture_of_other_formulas": [{"formula": "AgF2", "space_group": "Pbca", "share_of_atoms": 0.333, "formation_energy_eV_per_atom": -1.342, "structure_is_from": "the Materials Project"}, {"formula": "CrF3", "space_group": "R-3c", "share_of_atoms": 0.278, "formation_energy_eV_per_atom": -3.044, "structure_is_from": "the Materials Project"}, {"formula": "Ag2Br3", "space_group": "Cm", "share_of_atoms": 0.278, "formation_energy_eV_per_atom": -0.392, "structure_is_from": "Alexandria"}, {"formula": "Ag2CrF5", "space_group": "C2/c", "share_of_atoms": 0.111, "formation_energy_eV_per_atom": -2.145, "structure_is_from": "Alexandria"}], "energy_above_that_mixture_meV_per_atom": 24}, "notes_on_the_results": {"notes": ["The crystal's relaxation began in space group C2/m with 12 atoms in the primitive cell, and didn't keep that symmetry.", "Through their 2 Br and 4 F, Ag1 and Ag2 each share edges with 2 Ag and 2 Cr, and corners with 4 Ag (Ag–F/Br–Ag 115 to 119°). Through its 2 Br and 4 F, Ag3 shares corners with 8 Ag (Ag–F/Br–Ag 115 to 119°) and 4 Cr. Through its 6 F, Cr shares edges with 4 Ag, and corners with 4 Ag.", "Another structure of this formula, one from Alexandria in space group C2/m, lies 1 meV per atom above the crystal, which counts as a tie, and has nearly the same volume.", "Against the structure on which the magnetic orders were first compared, the lowest one's relaxation strains the crystal by up to 3.9% and shifts atoms by up to 0.10 Å.", "Occupations of the d shells' natural orbitals, out of 1 for each spin, with U = 1 eV on Cr: Cr, majority 0.96, 0.94, 0.43, 0.35, 0.29 and minority 0.28, 0.26, 0.17, 0.13 × 2.", "The electrons with a U may settle in several states, and this is the lowest that a search found in this cell. The orbitals with a U have less symmetry than the starting structure, and the atoms were free to follow.", "The crystal comes out as a metal with its U, which suits insulators: a U favours moments, and an order of charges or orbitals that would open a gap can be missed."]}, "run_times": {"relaxation_and_ground_state": ["The learned potential PET-OMat, first guess at the structure, which DFT may not use (12 atoms): 12 s on 4 vCPUs (AMD EPYC).", "r²SCAN+U single point, 15 runs (12 atoms): from 12 s (48 k-points, spin-polarised) to 36 s (90 k-points, spin-polarised, light settings) on 4 vCPUs, summing to 6.2 min.", "r²SCAN+U single point, 21 runs (spin-polarised): from 7 s (12 atoms, 90 k-points, light settings) to 2.3 min (24 atoms, 288 k-points) on 16 vCPUs, summing to 8.1 min.", "r²SCAN+U search for the lowest filling of the orbitals, 3 runs (spin-polarised, light settings): from 21 s to 93 s (both of those: 12 atoms, 18 k-points) on 4 vCPUs (Intel Xeon), summing to 2.4 min.", "r²SCAN+U relaxation, 9 runs (spin-polarised): from 22 s (12 atoms, 192 k-points, 5 steps) to 4.1 min (24 atoms, 288 k-points, 2 steps) on 16 vCPUs, summing to 14 min.", "r²SCAN+U single point with band energies (24 atoms, 288 k-points, bands at 314 k-points, spin-polarised): 3.5 min on 16 vCPUs (Intel Xeon).", "Together these used 7.5 vCPU-hours."]}}